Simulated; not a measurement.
{"formula": "BaBeBr4", "space_group": "Pnna", "property": "band gap", "method": {"name": "HSE06, without phonons or spin–orbit coupling, but for the values that name the coupling", "program": "dft"}, "values": {"band_gap_eV": 5.78, "gap_type": "direct", "valence_top_at": "Γ", "conduction_bottom_at": "Γ", "least_direct_gap_eV": 5.78, "band_gap_with_spin_orbit_eV": 5.73}, "structure": {"cell": {"a": 7.345, "b": 10.034, "c": 9.858}, "sites": [["Ba", "4d", 0.1753, 0.25, 0.25], ["Be", "4c", 0.25, 0, 0.6786], ["Br", "8e", 0.0144, 0.0414, 0.8121], ["Br", "8e", 0.1757, 0.6729, 0.943]], "relaxed_in": "r²SCAN+rVV10", "starting_structure": "a guess, made by putting other elements into another crystal's structure, and relaxing or resizing it with learned potentials"}, "ground_state": {"method": "r²SCAN+rVV10", "program": "dft", "energy_above_hull_meV_per_atom": 0, "band_gap_eV": 5.01, "magnetic_order": "none"}, "notes_on_the_results": {"notes": ["The gap with spin–orbit coupling is HSE06's, less the 0.05 eV that the coupling takes from the gap in r²SCAN on this structure."], "on_the_method": {"known_error": "In our tests on ten ionic halides to which it gave 4 to 6 eV, HSE06 was 1.1 to 2.6 eV narrower than the measured band gap."}}, "run_times": {"this_property": ["HSE06 single point with band energies (24 atoms, 12 k-points, bands at 6 k-points): 53 s on 32 vCPUs (Intel Xeon).", "r²SCAN single point (24 atoms, 3×3×3 k-mesh): 16 s on 4 vCPUs (Intel Xeon).", "r²SCAN single point (24 atoms, 54 k-points): 15 s on 16 vCPUs (Intel Xeon).", "r²SCAN single point with band energies (24 atoms, 3×3×3 k-mesh, bands at 47 k-points): 15 s on 16 vCPUs (Intel Xeon).", "r²SCAN single point with band energies (24 atoms, 3×3×3 k-mesh, bands at 4 k-points): 16 s on 4 vCPUs (Intel Xeon).", "r²SCAN+SOC single point with band energies (24 atoms, 3×3×3 k-mesh, with a search for the band edges over many further k-points): 34 s on 16 vCPUs (Intel Xeon).", "Together these used 47 vCPU-minutes.", "Of these, the runs added for a study of the band edges with spin–orbit coupling (methods run: r²SCAN, r²SCAN+SOC) used 19 vCPU-minutes.", "A calculation may also rest on runs that weren't added for it."]}}